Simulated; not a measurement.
{"formula": "Sr2GeSe4", "space_group": "Ama2", "property": "point defect", "of": {"defect": "Ge on Se's site", "site": ["Se", "8c", 0.0605, 0.2828, 0.1435]}, "method": {"name": "r²SCAN+rVV10 supercell at one k-point, searched from several starting structures in PBEsol, corrected for its size, and set against HSE06's band edges", "program": "VASP 6.6.1, with our DFT code for the band edges and the permittivity, and pydefect 0.10.1 for the correction", "known_error": "This sort of defect wasn't checked systematically, but donors' levels deeper than 0.1 eV were 0.4 eV from measured ones on average, and anion vacancies' 0.6 eV; formation energies were 0.5 eV off for Schottky and Frenkel pairs, nearly all in halides, and a like calculation of neutral oxygen vacancies was 0.8 eV off."}, "notes": ["Charges from +4 to −2 were calculated, in a supercell of 56 atoms whose images lie 12.7 Å apart. There, at one mean-value k-point, away from Γ, VASP relaxed 24 defect structures with PBEsol, and then, with r²SCAN+rVV10, the best at each charge that the defect held. A relaxation stops, often at its first step in the second functional, once it is predicted to gain under 4 meV more in the first or 8 meV in the second, and that gain is counted. One that runs out of steps may have up to 50 meV left. The size correction (after Kumagai and Oba) uses a static permittivity of 10.8 to 11.2 by axis. Of three sites it is on the one that is lowest at a charge of −2, by 0.14 and 0.61 eV in PBEsol. Its other charges were started only there, and on another site its levels may differ.", "The remaining notes are on the crystal's structure and ground state.", "The gap in r²SCAN+rVV10 is typically 20 to 30% too narrow, by our tests."], "caution": "Some of these results are doubtful; see the notes after them.", "structure": {"cell": {"a": 10.277, "b": 10.537, "c": 7.426}, "sites": [["Sr", "4a", 0, 0, 0], ["Sr", "4b", 0.25, 0.1921, 0.4456], ["Ge", "4b", 0.25, 0.2749, 0.9635], ["Se", "4b", 0.25, 0.0763, 0.8119], ["Se", "4b", 0.25, 0.4312, 0.7342], ["Se", "8c", 0.0605, 0.2828, 0.1435]], "relaxed_in": "r²SCAN+rVV10", "starting_structure": "a measured one from the Crystallography Open Database"}, "values": {"stable_charges": null, "transition_levels": null, "formation_energy_with_fermi_level_at_valence_band_top_eV": null, "formation_energy_with_fermi_level_in_mid_gap_eV": null}, "ground_state": {"method": "r²SCAN+rVV10", "program": "our DFT code", "energy_above_hull_meV_per_atom": 0, "magnetic_order": "none"}, "notes_on_the_results": {"notes": ["The band edges are HSE06's, by our DFT code, 2.7 eV apart. Aligned by the mean electrostatic potential, HSE06's valence-band top lies 0.32 eV below r²SCAN+rVV10's, and its conduction-band bottom 0.25 eV above r²SCAN+rVV10's, whose gap is 2.12 eV with the supercell's settings. Unless it is said below, a deep level stays put while those edges move, so its depth changes by that edge's shift.", "The defect's levels aren't settled, since at a charge of +4 the whole cell rearranged. Started from the same rearrangement, the perfect supercell gains nothing that matters in PBEsol, so the rearrangement is the defect's own, and reaches too far for this cell.", "The study goes on without counting those runs of the defect, so none of the numbers below is settled. As the Fermi level rises through the gap, the defect's charge goes from +4 to +2, then +1, then 0, then −1, then −2. (+4/+2) lies 0.17 eV above the valence-band top and 2.53 eV below the conduction-band bottom. It takes more than one electron at once, but there the charge +3 lies 0.02 eV higher, so near that a negative U isn't shown. (+2/+1) lies 0.47 eV above the valence-band top and 2.24 eV below the conduction-band bottom. (+1/0) lies 1.33 eV above the valence-band top and 1.37 eV below the conduction-band bottom. (0/−1) lies 1.80 eV above the valence-band top and 0.90 eV below the conduction-band bottom. (−1/−2) lies 2.51 eV above the valence-band top and 0.20 eV below the conduction-band bottom.", "At a charge of −2, it has 1 Ge at 2.43 Å, 1 Se at 2.50 Å and 3 Sr at 3.21 to 3.44 Å, where Se had 1 Ge at 2.36 Å and 3 Sr at 3.12 to 3.52 Å, and one Se atom has moved 1.4 Å towards the defect's site. At a charge of −1, with one unpaired electron and 64% of the atoms' spin on one Ge, it has 1 Se at 2.45 Å and 1 Ge at 2.48 Å, where Se had 1 Ge at 2.36 Å and 2 Sr at 3.12 to 3.23 Å (of which 2 Sr are now 3.39 to 3.47 Å away), and lies 0.4 Å off the site, and one Se atom has moved 1.4 Å towards the defect's site. At a charge of 0, it has 2 Se at 2.43 to 2.72 Å and 1 Ge at 2.50 Å, where Se had 1 Ge at 2.36 Å and 2 Sr at 3.12 to 3.23 Å (of which 2 Sr are now 4.00 to 4.14 Å away), and lies 1.2 Å off the site, and one Se atom has moved 1.3 Å towards the defect's site. At a charge of +1, with one unpaired electron and 53% of the atoms' spin on one Ge and one Se, it has 2 Se at 2.50 to 2.73 Å and 1 Ge at 2.55 Å, where Se had 1 Ge at 2.36 Å and 2 Sr at 3.12 to 3.23 Å (of which 2 Sr are now 4.10 to 4.38 Å away), and lies 1.5 Å off the site, and one Se atom has moved 1.0 Å towards the defect's site. At a charge of +2, it has 1 Ge at 2.46 Å, 2 Se at 2.58 to 2.72 Å and 1 Sr at 3.07 Å, where Se had 1 Ge at 2.36 Å and 2 Sr at 3.12 to 3.23 Å (of which 1 Sr is now 4.06 Å away), and lies 1.2 Å off the site.", "Formation energy, not settled: 3.06 eV with the Fermi level in mid-gap (0.91 eV at the valence-band top and 1.96 eV at the conduction-band bottom), under the conditions of growth that favour the defect most, with chemical potentials, counted from the elements at 0 K, of −0.31 eV for Ge and −0.36 eV for Se, in equilibrium with solid SrSe from the Materials Project and solid Sr₂Ge₂Se₅ from the Materials Project. Under the conditions that favour it least, it costs 0.75 eV more.", "At a charge of +1 the defect can capture an electron from the conduction-band bottom, which frees 1.37 eV. Its luminescence isn't settled, since its levels aren't, so these numbers are only for information. The atoms then move, by 7.7 amu^½ Å in mass-weighted distance, and give 0.68 eV to phonons, so the emission peaks at 0.69 eV. Of that relaxation, 0.09 eV is the correction for the cell's size, mostly for the ions' polarisation beyond it. The motion and its forces are only those within the cell. By the forces that set off that motion, the phonons' mean energy is 17 meV, and so the Huang–Rhys factor is 39. That makes the band 0.26 eV wide at half its height in the cold, and 0.45 eV at 300 K. The two states' parabolas cross 0.18 eV up, which is the classical barrier to capture without light. Any error in HSE06's gap passes into these energies.", "At a charge of +4 at least one starting structure didn't settle, or rearranged the whole cell, and is left out. That near the valence-band top, and at so high a charge, (+4/+2) may not lie in the gap at all, given the error of the correction for the cell's size. That near the conduction-band bottom, and at so high a charge, (−1/−2) may not lie in the gap at all, given the error of the correction for the cell's size.", "These further numbers aren't settled. Another state at a charge of +4 isn't counted, since the whole cell rearranged. If it is counted, then by r²SCAN+rVV10's own states, at +4, +3, +2, +1, 0, −1 and −2, (+4/+2) lies 0.40 eV above the valence-band top.", "No charge more positive than +4 was calculated, though it may reach one, so a level may be missing, and the formation energy too high. Only the nearest neighbours are listed, so longer bonds may be left out."]}, "run_times": {"this_property": ["Our DFT code, r²SCAN single point, 2 runs (14 atoms): 21 s (32 k-points) and 46 s (96 k-points) on 4 vCPUs (Intel Xeon Platinum 8488C).", "Our DFT code, r²SCAN single point with band energies (14 atoms, 32 k-points, bands at 54 k-points): 19 s on 16 vCPUs (AMD EPYC).", "Our DFT code, r²SCAN single point with band energies, 2 runs (14 atoms): 19 s (32 k-points, bands at 8 k-points) and 31 s (63 k-points, bands at 4 k-points) on 4 vCPUs (AMD EPYC).", "Our DFT code, HSE06 single point with band energies (14 atoms, 32 k-points, bands at 1 k-point): 2.8 min on 16 vCPUs (AMD EPYC).", "Our DFT code, r²SCAN DFPT Γ-point phonons, permittivity and Born charges with their ground state (14 atoms, 48 k-points, further k-points of its own for the field's response): 1.7 min on 16 vCPUs (AMD EPYC).", "pydefect, finite-size charge corrections, 28 runs: 2 to 3 s each on 4 vCPUs, summing to 65 s.", "Its runs, timed or not, include those on the perfect crystal, and any on an element, but not those behind its hull of competing phases."]}}